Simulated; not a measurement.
{"formula": "Y5MgIn6", "space_group": "Immm", "property": "Bader charges", "method": {"name": "r²SCAN, with Bader's analysis of the density", "program": "our DFT code", "known_error": "In our tests on over 100 crystals, our DFT code's and VASP's mean charges of an element differed by 0.01 e in the median, and by about 0.3 e at most, in perchlorates, where our DFT code's match a calculation with all the electrons."}, "notes": ["Sites are numbered by element in the order of the structure's list, and are given only where an element's atoms differ by 0.05 e or more.", "A Bader charge is not an oxidation state: in a salt it's usually smaller, and in an alloy it also counts how the atoms share the space.", "Our own script averages the atoms' charges, and gives any maximum of the density on a bond between two like atoms of a non-metal or metalloid to those atoms.", "Electrons between the atoms, as in an electride, count as an atom's unless the density has a maximum there."], "values": {"mean_charges_e": {"Y": 1.38, "Mg": 1.3, "In": -1.37}, "charges_of_unlike_sites_e": {"In1": -1.44, "In2": -1.33}, "mean_basin_volumes_Å3": {"Y": 18.5, "Mg": 9.5, "In": 34.6}}, "structure": {"cell": {"a": 4.822, "b": 8.785, "c": 14.612}, "sites": [["Y", "2a", 0, 0, 0], ["Y", "4i", 0, 0, 0.3449], ["Y", "4j", 0.5, 0, 0.169], ["Mg", "2d", 0.5, 0, 0.5], ["In", "4h", 0, 0.2511, 0.5], ["In", "8l", 0, 0.2496, 0.1677]], "relaxed_in": "r²SCAN", "starting_structure": "a calculated one from the Alexandria database"}, "ground_state": {"method": "r²SCAN", "program": "our DFT code", "energy_above_hull_meV_per_atom": 51, "magnetic_order": "none"}, "notes_on_the_results": {"notes": ["The remaining notes are on the crystal's structure and ground state.", "The crystal's relaxation began in space group C2/m with 12 atoms in the primitive cell, and ended within 0.03 Å of the higher symmetry of space group Immm."]}, "run_times": {"this_property": ["Our DFT code, r²SCAN single point with Bader charges (12 atoms, 320 k-points): 16 s on 16 vCPUs (AMD EPYC)."]}}